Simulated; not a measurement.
{"formula": "Cs2K3TlF6", "space_group": "C2/m", "property": "Bader charges", "method": {"name": "r²SCAN, with Bader's analysis of the density", "program": "our DFT code", "known_error": "In our tests on over 100 crystals, our DFT code's and VASP's mean charges of an element differed by 0.01 e in the median, and by about 0.3 e at most, in perchlorates, where our DFT code's match a calculation with all the electrons."}, "notes": ["A Bader charge is not an oxidation state: in a salt it's usually smaller, and in an alloy it also counts how the atoms share the space.", "Our own script averages the atoms' charges, and gives any maximum of the density on a bond between two like atoms of a non-metal or metalloid to those atoms.", "The values leave out spin–orbit coupling.", "The remaining notes are on the crystal's structure and ground state.", "Without spin–orbit coupling, the gap in r²SCAN of a halide of Tl or Pb is typically about 10% too narrow.", "With spin–orbit coupling a gap in r²SCAN is usually too narrow, so it needn't be nearer the real one than the gap without."], "values": {"mean_charges_e": {"Cs": 0.88, "K": 0.88, "Tl": 0.81, "F": -0.87}, "mean_basin_volumes_Å3": {"Cs": 33.4, "K": 20.0, "Tl": 29.9, "F": 17.7}}, "structure": {"cell": {"a": 17.279, "b": 3.938, "c": 7.952, "beta": 103.54}, "sites": [["Cs", "4i", 0.3335, 0, 0.1704], ["K", "2a", 0, 0, 0], ["K", "4i", 0.3357, 0, 0.6655], ["Tl", "2c", 0, 0, 0.5], ["F", "4i", 0.1576, 0, 0.1017], ["F", "4i", 0.1675, 0, 0.5602], ["F", "4i", 0.4939, 0, 0.7529]], "relaxed_in": "r²SCAN", "starting_structure": "a calculated one from the Alexandria database"}, "ground_state": {"method": "r²SCAN", "program": "our DFT code", "energy_above_hull_meV_per_atom": 31, "magnetic_order": "none"}, "run_times": {"this_property": ["Our DFT code, r²SCAN single point with Bader charges (12 atoms, 160 k-points): 43 s on 4 vCPUs (Intel Xeon)."]}}